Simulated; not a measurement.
{"formula": "Mg2TiO4", "space_group": "C2", "property": "Bader charges", "method": {"name": "r²SCAN, with Bader's analysis of the density", "program": "our DFT code", "known_error": "In our tests on over 100 crystals, our DFT code's and VASP's mean charges of an element differed by 0.01 e in the median, and by about 0.3 e at most, in perchlorates, where our DFT code's match a calculation with all the electrons."}, "notes": ["Sites are numbered by element in the order of the structure's list, and are given only where an element's atoms differ by 0.05 e or more.", "A Bader charge is not an oxidation state: in a salt it's usually smaller, and in an alloy it also counts how the atoms share the space.", "Our own script averages the atoms' charges, and gives any maximum of the density on a bond between two like atoms of a non-metal or metalloid to those atoms.", "The remaining notes are on the crystal's structure and ground state.", "In a wide-gap oxide of Ti, V, Nb, Ta, Mo or W, the gap in r²SCAN is typically 0 to 15% below the measured edge of absorption, by our tests."], "values": {"mean_charges_e": {"Mg": 1.75, "Ti": 2.34, "O": -1.46}, "charges_of_unlike_sites_e": {"O1": -1.48, "O2": -1.47, "O3": -1.43, "O4": -1.44, "O5": -1.44, "O6": -1.43, "O7": -1.51, "O8": -1.48, "O9": -1.48, "O10": -1.52, "O11": -1.43, "O12": -1.43, "O13": -1.43, "O14": -1.44, "O15": -1.48, "O16": -1.48}, "mean_basin_volumes_Å3": {"Mg": 4.9, "Ti": 6.8, "O": 14.6}}, "structure": {"cell": {"a": 16.804, "b": 11.95, "c": 5.976, "beta": 90.09}, "sites": [["Mg", "2a", 0, 0, 0], ["Mg", "2b", 0, 0.4987, 0.5], ["Mg", "4c", 0.0624, 0.7483, 0.7468], ["Mg", "4c", 0.063, 0.2484, 0.7439], ["Mg", "4c", 0.125, 0.3739, 0.2531], ["Mg", "4c", 0.1249, 0.8751, 0.2491], ["Mg", "4c", 0.1867, 0.001, 0.7594], ["Mg", "4c", 0.1877, 0.5002, 0.7539], ["Mg", "4c", 0.2488, 0.2496, 0.5021], ["Ti", "2a", 0, 0.4921, 0], ["Ti", "2b", 0, 0.9926, 0.5], ["Ti", "4c", 0.1248, 0.1254, 0.2479], ["Ti", "4c", 0.1252, 0.6236, 0.265], ["Ti", "4c", 0.2478, 0.7565, 0.9972], ["O", "4c", 0.001, 0.3876, 0.2378], ["O", "4c", 0.0009, 0.8879, 0.2636], ["O", "4c", 0.008, 0.116, 0.26], ["O", "4c", 0.0085, 0.6161, 0.2397], ["O", "4c", 0.1166, 0.5043, 0.0174], ["O", "4c", 0.1181, 0.0049, 0.4853], ["O", "4c", 0.1214, 0.0062, 0.0301], ["O", "4c", 0.1238, 0.5058, 0.4747], ["O", "4c", 0.1273, 0.7428, 0.4713], ["O", "4c", 0.1277, 0.2435, 0.472], ["O", "4c", 0.1322, 0.2432, 0.0167], ["O", "4c", 0.1326, 0.7452, 0.014], ["O", "4c", 0.2413, 0.6324, 0.2358], ["O", "4c", 0.2421, 0.1333, 0.2429], ["O", "4c", 0.2491, 0.3616, 0.2376], ["O", "4c", 0.2489, 0.8607, 0.2356]], "relaxed_in": "r²SCAN", "starting_structure": "a calculated one from the Alexandria database"}, "ground_state": {"method": "r²SCAN", "program": "our DFT code", "energy_above_hull_meV_per_atom": 10, "magnetic_order": "none"}, "run_times": {"this_property": ["Our DFT code, r²SCAN single point with Bader charges (56 atoms, 80 k-points): 55 s on 16 vCPUs (AMD EPYC)."]}}